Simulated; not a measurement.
{"formula": "In2Mo3O12", "space_group": "Pbcn", "property": "band gap", "method": {"name": "HSE06, without phonons or spin–orbit coupling, but for the values that name the coupling", "program": "dft", "known_error": "In our tests on 35 oxides of early transition metals to which it gave over 4 eV, HSE06's gap was always wider than the measured one, mostly an edge of absorption, by 1.0 eV on average."}, "notes": ["HSE06's band edges were sought on its k-mesh, at points where the ground state's bands lie at or near their edges, and where its own levels pointed to a narrower gap. So a place that symmetry doesn't fix is usually taken from those bands, and is only rough.", "Coordinates of k are in the reciprocal axes of the conventional cell."], "values": {"band_gap_eV": 5.5, "gap_type": "indirect, but nearly direct", "valence_top_at": "Γ", "conduction_bottom_at": "near k = (0, 0.38, 0)", "least_direct_gap_eV": 5.52, "least_direct_gap_at": "Γ", "band_gap_with_spin_orbit_eV": 5.5}, "structure": {"cell": {"a": 13.339, "b": 9.675, "c": 9.765}, "sites": [["In", "8d", 0.1192, 0.2492, 0.0372], ["Mo", "4c", 0, 0.9754, 0.25], ["Mo", "8d", 0.1457, 0.4, 0.3786], ["O", "8d", 0.0281, 0.3273, 0.4159], ["O", "8d", 0.056, 0.1282, 0.8767], ["O", "8d", 0.0928, 0.0814, 0.1759], ["O", "8d", 0.1409, 0.4195, 0.9029], ["O", "8d", 0.1757, 0.3669, 0.2057], ["O", "8d", 0.2364, 0.3268, 0.4877]], "relaxed_in": "r²SCAN", "starting_structure": "a calculated one from the Materials Cloud three-dimensional crystals database, as copied in the data set Massive Atomic Diversity"}, "ground_state": {"method": "r²SCAN", "program": "dft", "energy_above_hull_meV_per_atom": 0, "band_gap_eV": 4.44, "magnetic_order": "none"}, "notes_on_the_results": {"notes": ["At their nearest, the two edges' k-points lie 0.25 Å⁻¹ apart.", "Spin–orbit coupling doesn't change the gap in r²SCAN on this structure, and so is taken not to change HSE06's."]}, "run_times": {"this_property": ["HSE06 single point with band energies (68 atoms, 4 k-points, bands at 1 k-point): 4.3 min on 32 vCPUs (AMD EPYC).", "r²SCAN+SOC single point with band energies (68 atoms, 8 k-points, with a search for the band edges over many further k-points): 3.7 h on 16 vCPUs (AMD EPYC).", "Together these used 61 vCPU-hours.", "Of these, the runs added for a study of the band edges with spin–orbit coupling (methods run: r²SCAN+SOC) used 58 vCPU-hours.", "A calculation may also rest on runs that weren't added for it."]}}